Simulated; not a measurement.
{"formula": "SrZrO3", "space_group": "Pm-3m", "property": "orbital make-up of the electronic states", "method": {"name": "r²SCAN, with Löwdin's projections of the states", "program": "our DFT code", "known_error": "In our tests on 61 crystals, our DFT code and VASP agreed within 0.05 eV on a centre and 1 point on a share nine times in ten, but another choice of orbitals often changes a share by 10 to 60% of itself, and typically moves a centre by 0.1 eV, or by 0.3 for an early metal's d and 0.7 for a metal's p."}, "notes": ["Our DFT code projects the states on free atoms' orbitals, made orthogonal by Löwdin's method, and our own script averages over energy, so counts and shares are approximate.", "A shell's centre is the mean energy of the middle 80% of its filled states, over all its element's atoms, and its marks are the means around their 10% and 90% points. Its count includes its share of the bonds, so a formally empty shell has one too.", "What a shell has below the lowest energy that is counted, as in the 2s bands of N, O and F, is left out, so its count can be short.", "Energies are from the valence-band top, and states are counted down to −12 eV. A shell may have gaps between its marks, so its centre is a mean and needn't be a level. Weight in a distant band can pull a mark far out, and the centre too.", "The shares of the highest filled and the lowest empty state are means over any states that are degenerate with them. Those within 0.3 eV can differ, since a flatter band nearby can outweigh that state.", "The rest of the states lies in shells that aren't named, such as most elements' outer s, or in no orbital, as between the atoms. Most metals' empty p shells aren't projected on, so their neighbours' counts and shares take in part of that weight.", "The empty d shell of Sr is projected on for the shares, and not for the counts.", "The d shell of Sr is wide enough to take in part of the neighbours' states, so its weight in the filled states can be too high.", "The remaining notes are on the crystal's structure and ground state.", "The gap in r²SCAN is typically 20 to 30% too narrow, by our tests."], "structure": {"cell": {"a": 4.147}, "sites": [["Sr", "1a", 0, 0, 0], ["Zr", "1b", 0.5, 0.5, 0.5], ["O", "3c", 0, 0.5, 0.5]], "relaxed_in": "r²SCAN", "starting_structure": "a calculated one from the Materials Project"}, "values": {"filled_shells": {"Zr 4d": {"electrons_per_atom": 1.8, "centre_eV": -2.97, "lower_mark_eV": -3.8, "upper_mark_eV": -1.7}, "O 2p": {"electrons_per_atom": 5.1, "centre_eV": -1.83, "lower_mark_eV": -3.5, "upper_mark_eV": -0.5}}, "shares_within_0.3_eV_of_the_valence_band_top_percent": {"O 2p": 97, "Sr 4d": 2, "the rest": 1}, "shares_within_0.3_eV_of_the_conduction_band_bottom_percent": {"Zr 4d": 86, "Sr 4d": 12, "O 2p": 2, "the rest": 1}, "shares_of_the_highest_filled_state_percent": {"O 2p": 99, "the rest": 1}, "shares_of_the_lowest_empty_state_percent": {"Zr 4d": 86, "Sr 4d": 14}}, "ground_state": {"method": "r²SCAN", "program": "our DFT code", "energy_above_hull_meV_per_atom": 51, "magnetic_order": "none"}, "notes_on_the_results": {"notes": ["The remaining notes are on the crystal's structure and ground state.", "The crystal lies 51 meV per atom above another structure of this formula, a measured one (COD 1528398) in space group Pnma."]}, "run_times": {"this_property": ["Our DFT code, r²SCAN single point with density of states, 2 runs (5 atoms, 6×6×6 k-mesh, 14×14×14 k-mesh for the density of states): 7 s each on 4 vCPUs (Intel Xeon).", "Of these, the runs added for the analysis of the shells used 28 vCPU-seconds.", "Of these, the runs added for the analysis of the band edges used 28 vCPU-seconds."]}}